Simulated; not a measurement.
{"formula": "MoS2", "space_group": "P6_3/mmc", "property": "a dopant's or impurity's charge states, levels and formation energy", "of": {"defect": "interstitial Na"}, "series": ["Guests between the atoms in MoS2 (P6_3/mmc)", "Na between the atoms in different crystals"], "results": {"r²SCAN+rVV10": {"method": {"name": "r²SCAN+rVV10 supercell at one k-point, searched from several starting structures in PBEsol, corrected for its size, and set against HSE06's band edges, with the energies of the states that are stable or nearly so from a larger supercell of 114 atoms at four k-points", "program": "VASP 6.6.1 for the supercells and the alignment of the band edges, and our DFT code for the host's permittivities, gap in HSE06 and competing phases, with our own scripts for the search, the relaxations and the size correction", "known_error": "As it's run here, against 10 measured levels of interstitials (all in Si or Ge), this method was 0.08 eV off on average, or 7% of the gap (18% at worst), where guessing mid-gap is 27% off. Any that it didn't find in the gap (2) count as at its edge. That passed our mark. The tests of the method as it's run here weren't blind: the calculation, and our rules for which values count, were refined after results on those cases had been seen, though nothing was fitted to them. Formation energies were checked only for 8 interstitial 3d metals in Si, and were 0.43 eV (16%) from measured ones on average, and mostly too low.", "formation_energies": "They are VASP's, all raised by 0.03 eV, which is our DFT code's difference from it on single points at a charge of +1, each with its own elements. That is because VASP's PAW files here are lighter."}, "values": {"host_band_gap_in_HSE06_eV": 1.48, "stable_charges": [1, 0], "transition_levels": [{"charges": "+1/0", "rests_on": "a hydrogen-like model with r²SCAN's band mass", "above_valence_band_eV": 1.39, "below_conduction_band_eV": 0.09, "kind": "shallow donor"}], "formation_energy_with_fermi_level_at_valence_band_top_eV": {"+1": 0.06, "0": 1.45}, "formation_energy_with_fermi_level_in_mid_gap_eV": 0.8, "growth_for_these_energies": {"favours_the_defect": "most", "chemical_potentials_from_elements_at_0_K_eV": {"Na": -1.31}, "in_equilibrium_with": ["solid Na₂Mo₃S₄ (structure by analogy)", "solid Na₂S from the Materials Project"]}}, "bader_charges": {"method": "Bader's partition of r²SCAN+rVV10's density in our DFT code, on VASP's structures and spins, in units of e. They are usually much smaller than formal charges.", "by_the_cell's_charge": {"+1": {"guest": 0.84, "nearest_neighbours": [{"element": "S", "count": 6, "mean_charge": -0.76, "in_the_perfect_crystal": -0.66}]}}}, "second_code": {"method": "Our DFT code repeated the stable states in r²SCAN+rVV10 as single points on VASP's structures and spins, with its own PAW files and its own energies of the elements. It then searched each for a lower electronic state, with the spin free and the atoms held. The structures, the band edges, any change in a larger supercell and any hydrogen-like estimate are taken from the first calculation, so those aren't checked.", "formation_energy_from_the_elements_in_mid_gap": {"VASP_eV": -0.54, "dft_eV": -0.51, "difference_as_percent": 5.6}, "search_by_charge": {"+1": "It found no state more than 0.05 eV lower."}}}, "HSE06": {"method": {"name": "HSE06 supercell at one k-point, with the atoms relaxed from where r²SCAN+rVV10 left them after a search in PBEsol, and corrected for its size, with r²SCAN+rVV10's changes of energy in a larger supercell of 114 atoms at four k-points", "program": "Our DFT code, after the semilocal runs in VASP 6.6.1, with our own scripts for the search, the relaxations and the size correction", "known_error": "As it's run here, against 9 measured levels of interstitials (all in Si or Ge), this method was 0.13 eV off on average, or 12% of the gap (28% at worst), where guessing mid-gap is 26% off. Any that it didn't find in the gap (2) count as at its edge. That missed our pass mark, since it lacked over a fifth of the levels. It gave no value for 1 more. The tests of the method as it's run here weren't blind: the calculation, and our rules for which values count, were refined after results on those cases had been seen, though nothing was fitted to them."}, "values": {"host_band_gap_eV": 1.35, "stable_charges": [1, 0], "transition_levels": [{"charges": "+1/0", "rests_on": "a hydrogen-like model with r²SCAN's band mass", "above_valence_band_eV": 1.26, "below_conduction_band_eV": 0.09, "kind": "shallow donor"}]}}, "DD-RSH-CAM": {"method": {"name": "DD-RSH-CAM supercell at one k-point, with the atoms relaxed from where r²SCAN+rVV10 left them after a search in PBEsol, and corrected for its size, with r²SCAN+rVV10's changes of energy in a larger supercell of 114 atoms at four k-points", "program": "Our DFT code, after the semilocal runs in VASP 6.6.1, with our own scripts for the search, the relaxations and the size correction", "known_error": "As it's run here, against 9 measured levels of interstitials (all in Si or Ge), this method was 0.23 eV off on average, or 20% of the gap (54% at worst), and mostly too high, where guessing mid-gap is 26% off. Any that it didn't find in the gap (2) count as at its edge. That missed our pass mark, since it lacked over a fifth of the levels. It gave no value for 1 more. The tests of the method as it's run here weren't blind: the calculation, and our rules for which values count, were refined after results on those cases had been seen, though nothing was fitted to them."}, "values": {"host_band_gap_eV": 1.38, "stable_charges": [1, 0], "transition_levels": [{"charges": "+1/0", "rests_on": "a hydrogen-like model with r²SCAN's band mass", "above_valence_band_eV": 1.29, "below_conduction_band_eV": 0.09, "kind": "shallow donor"}]}}}, "agreement": "The functionals r²SCAN+rVV10, HSE06 and DD-RSH-CAM agree that this defect can turn positive (a donor level), and that it is stable at a charge of +1 and 0. A level counts here however deep it is, and needn't dope the crystal. The one level that can be compared is (+1/0): r²SCAN+rVV10, HSE06 and DD-RSH-CAM make it shallow by the same hydrogen-like model, and differ by 1% of the gap. These results aren't independent: the hybrids start from r²SCAN+rVV10's structures and spins, or from each other's, and try no other charge, and r²SCAN+rVV10 takes HSE06's band edges.", "formation_energy_from_the_elements_in_mid_gap": {"about": "The guest comes from its element at 0 K, and any atom that it replaces returns to its own, so no compound limits their chemical potentials. The Fermi level is in the middle of HSE06's gap, and each method has its own lowest charge there. The elements have r²SCAN's structures and magnetic orders in each method, but for weak moments and moves worth under 0.05 eV, and any change that r²SCAN found in a larger supercell is added in each. Unless it's noted otherwise, the r²SCAN and rev-vdW-DF2 values are VASP's, shifted by our DFT code's difference from it on single points in r²SCAN. The HSE06 value comes from the same code and supercells as its levels, with no dispersion forces. The rev-vdW-DF2 value comes from single points in VASP on r²SCAN's structures and spins, at each charge within 0.5 eV of the lowest in r²SCAN. HSE06's and rev-vdW-DF2's formation energies haven't been checked against measurements.", "r²SCAN+rVV10": {"program": "VASP, shifted towards our DFT code", "charge": 1, "energy_eV": -0.51}, "HSE06": {"program": "our DFT code", "charge": 1, "energy_eV": -0.29, "by_charge_with_fermi_level_at_valence_band_top_eV": {"+1": -0.96}}, "rev-vdW-DF2": {"program": "VASP, shifted towards our DFT code", "charge": 1, "energy_eV": -0.2}, "agreement": {"on_the_sign": "they agree", "spread_eV": 0.31, "spread_as_percent_of_the_mean_size": 93}}, "explaining_quantities": {"about": "These are for the first supercell, and the charges that came out stable, except those whose energy is only an estimate. Each functional relaxes from the last one's structure, and stops once it's predicted to gain under 8 meV more (16 in r²SCAN, after its first step), so distances may be a few hundredths of an Å off its own minimum, or still the last one's. One k-point can split bonds that should be equal, by as much as 6% for a soft centre in a narrow gap, and so a splitting of that size doesn't show a real distortion. A guest's move off its site may be false too. Orbitals are Kohn–Sham ones at the supercell's one k-point, which misses the band edges, and count from that functional's own valence-band top with no correction for the cell's charge, so they aren't transition levels. The nearest atoms needn't all be bonded.", "host_band_edges_on_r²SCAN+rVV10's_structure_with_the_mean_potentials_aligned": {"r²SCAN+rVV10": {"valence_band_top_eV": 0.0, "conduction_band_bottom_eV": 1.02}, "HSE06": {"valence_band_top_eV": -0.29, "conduction_band_bottom_eV": 1.19}}, "host_static_permittivity_in_r²SCAN_principal_values": [5.8, 14.8, 14.8], "r²SCAN+rVV10": {"moments_and_shares": "within VASP's atomic spheres", "by_charge": {"+1": {"nearest_atoms_Å": {"S": [2.54, 2.54, 2.55, 2.55, 2.55, 2.55]}, "largest_move_of_a_host_atom_Å": 0.17, "the_cell's_moment_μB": 0, "highest_filled_orbital": {"eV": -0.29, "percent_on_the_guest": 0}, "lowest_empty_orbital": {"eV": 1.28, "percent_on_the_guest": 0}}}}, "HSE06": {"moments_and_shares": "Hirshfeld's and Voronoi's, in our DFT code", "by_charge": {"+1": {"no_atom_moved_in_this_functional": true, "nearest_atoms_Å": {"S": [2.56, 2.56, 2.56, 2.56, 2.56, 2.56]}, "largest_move_of_a_host_atom_Å": 0.17, "the_cell's_moment_μB": 0, "highest_filled_orbital": {"eV": -0.32, "percent_on_the_guest": 0}, "lowest_empty_orbital": {"eV": 1.75, "percent_on_the_guest": 0}}}}, "DD-RSH-CAM": {"moments_and_shares": "Hirshfeld's and Voronoi's, in our DFT code", "by_charge": {"+1": {"no_atom_moved_in_this_functional": true, "nearest_atoms_Å": {"S": [2.56, 2.56, 2.56, 2.56, 2.56, 2.56]}, "largest_move_of_a_host_atom_Å": 0.17, "the_cell's_moment_μB": 0, "highest_filled_orbital": {"eV": -0.31, "percent_on_the_guest": 0}, "lowest_empty_orbital": {"eV": 1.76, "percent_on_the_guest": 0}}}}}, "structure": {"host": {"relaxed_in": "r²SCAN+rVV10", "relaxed_by": "our DFT code", "cell": {"a": 3.173, "c": 12.436}, "sites": [["Mo", "2c", "1/3", "2/3", 0.25], ["S", "4f", "1/3", "2/3", 0.6249]], "starting_structure": "a measured one from the Crystallography Open Database"}, "defect_in_r²SCAN+rVV10": {"supercell_vectors_Å": [[9.52, 0.0, 0.0], [4.76, 8.244, 0.0], [0.0, 0.0, 12.436]], "the_16_nearest_atoms_from_the_guest_by_charge_Å": {"+1": [["S", 0.0, -1.88, 1.71], ["S", 0.0, 1.88, -1.71], ["S", -1.63, 0.95, 1.71], ["S", -1.63, -0.95, -1.71], ["S", 1.63, -0.95, -1.71], ["S", 1.64, 0.95, 1.71], ["Mo", -1.59, 0.92, -3.23], ["Mo", -1.59, -0.92, 3.23], ["Mo", 1.6, -0.92, 3.23], ["Mo", 0.0, -1.84, -3.23], ["Mo", 0.0, 1.84, 3.23], ["Mo", 1.6, 0.92, -3.23], ["S", -3.17, -1.82, 1.65], ["S", -3.17, 1.83, -1.65], ["S", 3.18, -1.82, 1.65], ["S", 3.17, 1.83, -1.65]]}}}, "notes": {"on all the methods": ["Charges from +1 to −3 were calculated, in a supercell of 54 atoms whose images lie 9.5 Å apart. There, at one mean-value k-point, away from Γ, VASP relaxed 29 defect structures with PBEsol, and then, with r²SCAN+rVV10, the best at each charge that the defect held. A relaxation stops, often at its first step in the second functional, once it is predicted to gain under 4 meV more in the first or 8 meV in the second (16 after its first step), and that gain is counted. One that runs out of steps may have up to 50 meV left. The size correction (after Kumagai and Oba) uses a static permittivity of 5.8 to 14.8 by axis. That correction takes the crystal as uniform, and served for the search's comparisons of sites, structures and spins in PBEsol and r²SCAN+rVV10, and for relaxation energies. For the formation energies and levels it was then replaced, in each functional and supercell, by a like correction for a Gaussian charge in a stack of dielectric slabs, one for each layer, with 0.7 Å of vacuum between them and the same overall permittivities. That includes a dipole across the nearest gap between layers, whose size was matched to the far atoms' potentials. None of the tests against measurements used the slabs. Of the structures in PBEsol, 12 began from random places, at a charge of +1. Where PBEsol left other forms near the best there, the lowest few were relaxed in r²SCAN+rVV10 too. Last, two in PBEsol began from the best structure of a nearby charge. That stage found no clearly lower state that is counted.", "Each layer's mean position in its plane was held, since in a supercell one defect can make whole layers slide, as it couldn't in a large crystal.", "Only its likeliest places and some random ones were calculated, so a lower one may have been missed.", "A guest that takes a host atom's site, and leaves that atom between the others, can count as this defect too, but the search often misses such forms. The values aren't compared with those of the two as separate defects, which may cost less.", "Only the nearest neighbours are listed, so longer bonds may be left out.", "Every value leaves out spin–orbit coupling, which in r²SCAN+rVV10 hardly changes the host's gap.", "The host was relaxed with its symmetry kept. On a coarser k-mesh that both codes took, VASP's gap with the supercell's PAW files differs from our DFT code's in HSE06 by +0.013 eV (+0.9%), and in DD-RSH-CAM by +0.011 eV (+0.7%).", "DD-RSH-CAM's share of exact exchange comes from the electronic permittivity in r²SCAN, and wasn't made self-consistent. Fitted to the screening in the random-phase approximation on r²SCAN's bands, its inverse range is 1.39 Å⁻¹.", "The search can still miss a lower structure. In 91 settled defects of a random sample, twelve further random starting structures at each charge that they held lowered the least energy at some Fermi level by over 0.1 eV in 11, in r²SCAN's first supercell. The median of those falls was 0.4 eV (17% of the gap), and the largest 1.9 eV. Counting unstable charges too, 27 of 424 states fell by over 0.1 eV. This record's values include no such further random structures.", "To scale any error here, 0.1 eV is 6.8% of this crystal's gap in HSE06. The tests and other runs of ours that the methods' notes cite mostly used earlier builds of the programs."], "on r²SCAN+rVV10": ["Aligned by the mean electrostatic potential, HSE06's valence-band top lies 0.29 eV below r²SCAN+rVV10's, and its conduction-band bottom 0.17 eV above r²SCAN+rVV10's, whose gap is 1.02 eV with the supercell's settings. Unless it is said below, a deep level stays put while those edges move, so its depth changes by that edge's shift.", "With r²SCAN+rVV10, VASP also relaxed the states that are stable or nearly so in a larger supercell, of 114 atoms whose images lie 13.8 Å apart, and corrected them likewise. That changed their energies by +0.04 eV at +1. In that cell they and the perfect crystal were last relaxed with four k-points in place of one, which by itself changed their energies by up to 0.01 eV. The results include those changes, while the structures are the first cell's. Any other charge takes the change of the nearest one that was repeated. Counting from the valence-band top, the first cell alone gave (+1/0) shallow, about 0.09 eV from the conduction-band bottom by a hydrogen-like model.", "The level (+1/0) is shallow: no deeper state of its electron was found by a search that began in PBEsol, and a hydrogen-like model with a calculated band mass of 0.78 free-electron masses binds it by roughly 0.09 eV.", "At a charge of +1, it has 6 S at 2.55 Å.", "From its element at 0 K, whatever else that would form, it costs 1.31 eV less.", "With the Fermi level at the valence-band top, the formation energy is 4.59 eV at a charge of −1. By these runs that charge is never stable, and in a larger cell the defect may not keep it.", "The chemical potentials rest on energies at 0 K in r²SCAN+rVV10, by our DFT code, of the elements, the host and any competing phases, each relaxed within its symmetry and searched for lower magnetic states in small cells. Those phases were picked from lists of known and predicted crystals by earlier calculations and learned potentials' estimates, so one may have been missed. Unmeasured cells that seem to be only the host with a little of the guest weren't counted.", "The potentials depend on a compound of which our lists have no measured structure. If it isn't really so stable, the defect would usually cost less."], "on HSE06": ["Our DFT code then relaxed the perfect cell and four of the defect's structures in HSE06, on the same lattice but without dispersion forces. The perfect cell's atoms moved by up to 0.02 Å, which gained 0.14 eV, and the defect's structures were given the same moves beforehand. The valence-band top and the gap of 1.35 eV are HSE06's by our DFT code for the crystal's own cell, whose atoms were relaxed likewise, but on a k-mesh and with its symmetry kept. That narrowed the gap by 0.13 eV.", "At each structure's end our DFT code searched for a lower electronic state, with the net spin free. The atoms were held in that search, so it can miss a state that is lower only once they have moved. For the states that count it found none more than 0.03 eV lower.", "With r²SCAN+rVV10, VASP also relaxed the states that are stable or nearly so in a larger supercell, of 114 atoms whose images lie 13.8 Å apart, and corrected them likewise. That changed their energies by +0.04 eV at +1. In that cell they and the perfect crystal were last relaxed with four k-points in place of one, which by itself changed their energies by up to 0.01 eV. HSE06 wasn't run in that cell, and its energies at those charges are given the same changes. Any other charge takes the change of the nearest one that was repeated.", "As the Fermi level rises through the gap, the defect's charge goes from +1 to 0. (+1/0) is shallow: no deeper state of its electron was found, and a hydrogen-like model with a calculated band mass of 0.78 free-electron masses binds it by roughly 0.09 eV. No negative state was found to be stable in the gap.", "Counting from the valence-band top, the study from r²SCAN+rVV10's energies, in HSE06's gap of 1.48 eV on r²SCAN's structure, has (+1/0) shallow, about 0.09 eV from the conduction-band bottom by a hydrogen-like model.", "At a charge of +1, it has 6 S at 2.56 Å.", "The defect's own relaxation in HSE06 gained 0.00 eV at +1, 0.04 eV at 0 and 0.06 eV at −1.", "These further numbers aren't settled. Another state at a charge of 0 isn't counted, since some of the charge is in a band. If it is counted, then by HSE06's own states, at +1, 0 and −1, (+1/0) lies 0.10 eV inside the conduction band. The energy of so spread an electron depends on the cell. At its one k-point, the perfect crystal's lowest empty level lies 0.42 eV above the conduction-band bottom, and the electron gains up to 0.13 eV by exchange with itself.", "A shallow level's depth isn't the hybrid's own, since the model takes the mass and permittivity that the study in r²SCAN used."], "on DD-RSH-CAM": ["Our DFT code then relaxed the perfect cell and four of the defect's structures in DD-RSH-CAM, on the same lattice but without dispersion forces. The perfect cell's atoms moved by up to 0.02 Å, which gained 0.15 eV, and the defect's structures were given the same moves beforehand. The valence-band top and the gap of 1.38 eV are DD-RSH-CAM's by our DFT code for the crystal's own cell, whose atoms were relaxed likewise, but on a k-mesh and with its symmetry kept. That narrowed the gap by 0.11 eV. DD-RSH-CAM's share of exact exchange falls from 100% at short range to 8% at long range, which is the inverse of the crystal's electronic permittivity, and is half way between at 0.3 Å. Where a band edge is made of d levels whose shell isn't full, DD-RSH-CAM's gap can be far too wide: by 1 to 3 eV in the monoxides from MnO to NiO (Liu et al., 2020, J. Phys.: Condens. Matter 32, 015502). In our tests it is 0.7 eV too wide in TiO₂, whose shell is empty, and in LiCoO₂, whose cobalt has no moment, it is 6.5 eV where HSE06 gives 4.2.", "At each structure's end our DFT code searched for a lower electronic state, with the net spin free. The atoms were held in that search, so it can miss a state that is lower only once they have moved. For the states that count it found none more than 0.03 eV lower.", "With r²SCAN+rVV10, VASP also relaxed the states that are stable or nearly so in a larger supercell, of 114 atoms whose images lie 13.8 Å apart, and corrected them likewise. That changed their energies by +0.04 eV at +1. In that cell they and the perfect crystal were last relaxed with four k-points in place of one, which by itself changed their energies by up to 0.01 eV. DD-RSH-CAM wasn't run in that cell, and its energies at those charges are given the same changes. Any other charge takes the change of the nearest one that was repeated.", "As the Fermi level rises through the gap, the defect's charge goes from +1 to 0. (+1/0) is shallow: no deeper state of its electron was found, and a hydrogen-like model with a calculated band mass of 0.78 free-electron masses binds it by roughly 0.09 eV. No negative state was found to be stable in the gap (though the crossing (+1/−1) lies only 0.48 eV inside the conduction band).", "Counting from the valence-band top, the study from r²SCAN+rVV10's energies, in HSE06's gap of 1.5 eV, has (+1/0) shallow, about 0.09 eV from the conduction-band bottom by a hydrogen-like model.", "At a charge of +1, it has 6 S at 2.56 Å.", "The defect's own relaxation in DD-RSH-CAM gained 0.00 eV at +1, 0.04 eV at 0 and 0.06 eV at −1.", "These further numbers aren't settled. Another state at a charge of 0 isn't counted, since some of the charge is in a band. If it is counted, then by DD-RSH-CAM's own states, at +1, 0 and −1, (+1/0) lies 0.03 eV inside the conduction band. The energy of so spread an electron depends on the cell. At its one k-point, the perfect crystal's lowest empty level lies 0.41 eV above the conduction-band bottom, and the electron gains up to 0.16 eV by exchange with itself.", "A shallow level's depth isn't the hybrid's own, since the model takes the mass and permittivity that the study in r²SCAN used."]}, "run_times": ["HSE06 single point, with a search for lower states, in our DFT code (54 atoms): 11 s on one H200.", "HSE06 relaxation, with a search for lower states, in our DFT code (54 atoms): 10 s on one H200.", "HSE06 band edges of the host in our DFT code (6 atoms): 6 s on 16 vCPUs (AMD EPYC).", "HSE06 relaxation of the host's own cell in our DFT code (6 atoms): 13 s on 8 vCPUs (AMD EPYC).", "HSE06 band edges of the host in our DFT code (6 atoms): 16 s on 8 vCPUs (Intel Xeon).", "HSE06 relaxation, with a search for lower states, in our DFT code, 4 runs (55 atoms): 619 to 2,266 s each on 8 vCPUs (AMD EPYC, Intel Xeon).", "DD-RSH-CAM single point, with a search for lower states, in our DFT code (54 atoms): 20 s on one H200.", "DD-RSH-CAM relaxation, with a search for lower states, in our DFT code, 4 runs (54 to 55 atoms): 12 to 57 s each on one H200.", "DD-RSH-CAM band edges of the host in our DFT code (6 atoms): 6 s on 16 vCPUs (AMD EPYC).", "DD-RSH-CAM relaxation of the host's own cell in our DFT code (6 atoms): 11 s on 8 vCPUs (AMD EPYC).", "DD-RSH-CAM band edges of the host in our DFT code (6 atoms): 17 s on 8 vCPUs (Intel Xeon).", "DD-RSH-CAM relaxation, with a search for lower states, in our DFT code (55 atoms): 987 s on 8 vCPUs (AMD EPYC).", "HSE06 single point of a reference in our DFT code (1 atoms): 14 s on 8 vCPUs (AMD EPYC).", "r²SCAN+rVV10 single point, with a search for lower states, in our DFT code, 2 runs (54 to 55 atoms): 142 to 218 s each on 8 vCPUs (Intel Xeon).", "r²SCAN+rVV10 single point of a reference in our DFT code (1 atoms): 5 s on 8 vCPUs (Intel Xeon)."]}